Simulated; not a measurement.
{"material": "P6₃/mmc Ta₃AlC₂(0001) on Pm-3m NiAl(111)", "family": "joints between two conductors", "design": {"substrate": "NiAl", "film": "Ta3AlC2", "fit": 1}, "method": "One abrupt interface between two stoichiometric slabs in vacuum, at 0 K, with the film strained to the substrate. Indices are on the axes of each space group's standard setting. Each crystal was relaxed beforehand in r²SCAN+rVV10 in VASP. The learned potential PET-MAD ranked its faces and endings, and with D3 chose the arrangement, and but for magnetic metals and some other magnets set the film's thinning and inner displacements and each slab's far face, which DFT holds as they are. r²SCAN+rVV10 in our DFT code (PAW, 480 eV, dipole correction) relaxed up to 6 Å on each side of the interface, and the same atoms of each slab alone, for up to three pairs of endings. The values are those of the pair with the highest work of separation less the cost of its two cuts, which is the potential's less what the bare slabs gain in DFT.", "check_against_measurements": {"summary": "The works were compared with published values for 30 pairs. The 6 pairs of solid elements, whose values rest on estimated surface energies, were 0.27 J/m² off (root mean square), but the 24 of a metal on a carbide, nitride or boride, mostly measured as liquid drops and then raised by 28% (the median by which the solid metals' calculated surface energies exceed their liquids' measured surface tensions), were 1.3 J/m² too high on average, and their differences hardly beat predicting none (1.15 against 1.26 J/m²). The work functions of 41 faces, nearly all of elements, were 0.31 eV off, and 0.11 eV too low on average. Works between other compounds, and the distance, are unchecked. About a fifth of the library was added after this comparison: most of its magnets, ordered alloys and semimetals, every crystal of over 24 atoms, and those with Pr, Nd or a noble gas.", "properties": {"work of separation": {"bar": "missed, with an error in a change of 1.18 J/m², against a bar of 0.45 and 1.44 for predicting no change", "least_change_taken_as_resolved": "1.45 J/m²"}, "contact potential": {"bar": "missed, with an error in a change of 0.41 eV, against a bar of 0.30 and 0.82 for predicting no change", "least_change_taken_as_resolved": "0.45 eV"}}}, "warnings": ["Nothing tests how far the two crystals would react in time, or whether this interface could be grown. Other faces, endings or oxygen contents can give very different values."], "substrate": {"formula": "NiAl", "space_group": "Pm-3m", "lattice_lengths_A": [2.857, 2.857, 2.857], "face": "(111)", "cells_in_the_ending": 1, "outer_planes_before_relaxing": "Ni, Al at 0.8 Å, Ni at 1.6 Å, Al at 2.5 Å", "on_the_relaxed_bare_face": "each element's outermost atom lies at a depth of 0.0 Å for Ni and 0.5 Å for Al", "bare_work_function_eV": 4.43}, "film": {"formula": "Ta3AlC2", "space_group": "P6_3/mmc", "lattice_lengths_A": [3.081, 3.081, 19.154], "face": "(0001)", "cells_in_the_ending": 1, "outer_planes_before_relaxing": "Ta, C at 1.3 Å, Ta at 2.6 Å", "on_the_relaxed_bare_face": "each element's outermost atom lies at a depth of 0.0 Å for Ta, 1.2 Å for C and 7.4 Å for Al", "note": "The lattice lengths are the unstrained crystal's, and the bare levels the strained film's.", "bare_work_function_eV": 5.09}, "fit": "7 cells of Ta₃AlC₂(0001) on 4 of NiAl(111), with [1-540] along [10-1], in 56.6 Å² and 140 atoms; the film is strained by −0.9% and −0.9% in the plane and +1.0% along its normal", "values": {"work_of_separation_J_per_m2": 4.56, "shortest_distance_across_A": 2.41, "contact_potential_eV": 0.66}, "standard_errors": {}, "definitions": {"work_of_separation_J_per_m2": "The energy to part the interface into two relaxed slabs, with the film still strained.", "shortest_distance_across_A": "The shortest distance between an atom of the substrate and one of the film.", "contact_potential_eV": "The film's work function less the substrate's, on the bare faces that join."}, "search": ["the learned potential PET-MAD, with D3's dispersion, relaxed 64 placings of 4 pairs of endings, and has a work of separation of 5.03 J/m² for this one", "NiAl ends, before relaxing and in one cell of its face, in Ni, Al at 0.8 Å, Ni at 1.6 Å, Al at 2.5 Å", "Ta₃AlC₂ ends, before relaxing and in one cell of its face, in Ta, C at 1.3 Å, Ta at 2.6 Å"], "other_endings": ["in the same DFT with NiAl ending in Al, Ni at 0.8 Å, Al at 1.6 Å, Ni at 2.5 Å, which ranks 0.55 J/m² behind: contact potential +0.81 eV and work of separation 3.99 J/m², with a bare work function of 4.27 eV for NiAl and Ta–Al nearest across (its joined cell's furthest atom, of Ni, moved 0.58 Å)", "in the same DFT with Ta₃AlC₂ ending in Al, Ta at 2.2 Å, which ranks 0.78 J/m² behind: contact potential −0.24 eV and work of separation 3.76 J/m², with a bare work function of 4.19 eV for Ta₃AlC₂ and Al–Ni nearest across (its joined cell's furthest atom, of Al, moved 0.67 Å)"], "bonding": "shortest distance across 2.41 Å (Ta–Ni, the film's atom first); contacts within 1.17 times their covalent radii and 0.7 Å of both atoms' shortest: Ta–Ni 23.0 per nm² at 2.41–3.14 Å, Ta–Al 21.2 per nm² at 2.74–3.14 Å", "structure": {"cell_A": [[8.082, 0.0, 0.0], [-4.041, 6.999, 0.0], [0.0, 0.0, 43.2]], "symbols": "Al Ni Al Ni Al Ni Al Ni Al Ni Al Ni Al Ni Al Ni Al Ni Al Ni Al Ni Al Ni Al Ni Al Ni Al Ni Al Ni Al Ni Al Ni Al Ni Al Ni Al Ni Al Ni Al Ni Al Ni Al Ni Al Ni Al Ni Al Ni Al Ta C Ta C Ta Al Ta C Ta C Ta Al Ta C Ta C Ta Al Ta C Ta C Ta Al Ta C Ta C Ta Al Ta C Ta C Ta Al Ta C Ta C Ta Al Ta C Ta C Ta Al Ta C Ta C Ta Al Ta C Ta C Ta Al Ta C Ta C Ta Al Ta C Ta C Ta Al Ta C Ta C Ta Al Ta C Ta C Ta", "substrate_atoms": 56, "positions_from_the_learned_potential_A": [[2.02, 1.17, 6.92], [4.04, 7.0, 7.73], [-0.0, 2.33, 8.42], [2.02, 1.16, 9.35], [4.04, 7.0, 10.15], [-0.0, 2.33, 10.96], [2.02, 1.16, 11.8], [4.04, 7.0, 12.59], [-0.0, 2.33, 13.42], [2.0, 1.16, 14.31], [-0.01, 0.02, 15.0], [-0.01, 2.4, 15.84], [1.64, 1.12, 16.87], [3.9, 6.58, 17.29], [-0.0, 4.66, 6.92], [6.06, 3.5, 7.73], [-2.02, 5.83, 8.42], [-0.0, 4.66, 9.35], [6.06, 3.5, 10.15], [-2.02, 5.83, 10.96], [-0.0, 4.66, 11.8], [6.06, 3.5, 12.59], [-2.02, 5.83, 13.44], [0.0, 4.68, 14.31], [6.04, 3.48, 15.0], [-2.02, 5.83, 15.91], [0.15, 5.01, 16.87], [-1.59, 3.58, 17.3], [6.06, 1.17, 6.92], [-0.0, 7.0, 7.73], [4.04, 2.33, 8.42], [6.06, 1.16, 9.35], [-0.0, 7.0, 10.15], [4.04, 2.33, 10.96], [6.06, 1.16, 11.8], [-0.0, 7.0, 12.59], [4.04, 2.33, 13.42], [6.06, 1.17, 14.29], [0.02, 6.99, 14.99], [3.98, 2.28, 15.85], [6.06, 1.17, 16.89], [3.75, 0.33, 17.29], [4.04, 4.66, 6.92], [2.02, 3.5, 7.73], [2.02, 5.83, 8.42], [4.04, 4.66, 9.35], [2.02, 3.5, 10.15], [2.02, 5.83, 10.96], [4.04, 4.66, 11.8], [2.02, 3.5, 12.59], [2.02, 5.83, 13.42], [4.05, 4.65, 14.31], [2.02, 3.5, 15.0], [2.08, 5.81, 15.84], [4.26, 4.36, 16.87], [2.02, 3.49, 17.32], [3.17, 0.15, 36.28], [-2.03, 5.83, 34.08], [1.44, 0.49, 32.81], [3.17, 0.16, 31.5], [-2.03, 5.83, 30.18], [1.44, 0.5, 28.9], [3.17, 0.16, 26.66], [1.44, 0.5, 24.42], [-2.03, 5.83, 23.17], [3.15, 0.13, 21.81], [1.45, 0.47, 20.47], [-2.03, 5.83, 19.0], [0.86, 2.15, 36.28], [-0.3, 0.83, 34.08], [-0.87, 2.49, 32.81], [0.86, 2.16, 31.5], [-0.29, 0.83, 30.18], [-0.87, 2.49, 28.9], [0.86, 2.16, 26.66], [-0.87, 2.5, 24.42], [-0.29, 0.82, 23.16], [0.86, 2.15, 21.84], [-0.91, 2.51, 20.54], [-0.29, 0.89, 19.29], [4.33, 6.15, 36.28], [3.17, 4.83, 34.08], [2.59, 6.49, 32.81], [4.32, 6.16, 31.5], [3.17, 4.83, 30.18], [2.59, 6.49, 28.9], [4.32, 6.16, 26.66], [2.59, 6.5, 24.42], [3.17, 4.84, 23.14], [4.36, 6.16, 21.81], [2.63, 6.53, 20.54], [3.15, 4.84, 19.32], [-1.44, 4.15, 36.28], [5.48, 2.83, 34.08], [4.9, 4.49, 32.81], [-1.45, 4.16, 31.5], [5.48, 2.83, 30.18], [4.9, 4.49, 28.9], [-1.45, 4.16, 26.66], [4.9, 4.5, 24.42], [5.48, 2.84, 23.16], [-1.46, 4.19, 21.81], [4.92, 4.52, 20.47], [5.43, 2.81, 19.29], [6.06, 1.15, 36.28], [0.86, 6.83, 34.08], [4.32, 1.49, 32.81], [6.06, 1.16, 31.5], [0.86, 6.83, 30.18], [4.32, 1.49, 28.9], [6.06, 1.16, 26.66], [4.32, 1.5, 24.42], [0.85, 6.83, 23.16], [6.06, 1.17, 21.88], [4.33, 1.45, 20.54], [0.9, 6.8, 19.29], [1.44, 5.15, 36.28], [0.28, 3.83, 34.08], [-0.3, 5.49, 32.81], [1.44, 5.16, 31.5], [0.28, 3.83, 30.18], [-0.29, 5.49, 28.9], [1.44, 5.16, 26.66], [-0.3, 5.5, 24.42], [0.28, 3.83, 23.14], [1.43, 5.17, 21.84], [-0.32, 5.5, 20.47], [0.29, 3.81, 19.31], [3.75, 3.15, 36.28], [2.59, 1.83, 34.08], [2.01, 3.49, 32.81], [3.75, 3.16, 31.5], [2.59, 1.83, 30.18], [2.01, 3.49, 28.9], [3.75, 3.16, 26.66], [2.01, 3.5, 24.42], [2.6, 1.83, 23.14], [3.76, 3.16, 21.84], [2.02, 3.5, 20.58], [2.61, 1.85, 19.32]], "relaxed_positions_A": [[2.02, 1.17, 6.92], [4.04, 7.0, 7.73], [-0.0, 2.33, 8.42], [2.02, 1.16, 9.35], [4.04, 7.0, 10.15], [-0.0, 2.33, 10.96], [2.02, 1.16, 11.8], [4.04, 6.98, 12.62], [0.0, 2.33, 13.42], [2.01, 1.16, 14.34], [-0.01, 0.02, 15.05], [0.01, 2.39, 15.82], [1.55, 1.08, 16.96], [3.79, 6.49, 17.37], [-0.0, 4.66, 6.92], [6.06, 3.5, 7.73], [-2.02, 5.83, 8.42], [-0.0, 4.66, 9.35], [6.06, 3.5, 10.15], [-2.02, 5.83, 10.96], [-0.0, 4.66, 11.8], [6.07, 3.51, 12.63], [-2.02, 5.83, 13.47], [-0.01, 4.67, 14.35], [6.05, 3.48, 15.05], [-2.03, 5.83, 15.97], [0.15, 5.12, 16.96], [-1.45, 3.53, 17.37], [6.06, 1.17, 6.92], [-0.0, 7.0, 7.73], [4.04, 2.33, 8.42], [6.06, 1.16, 9.35], [-0.0, 7.0, 10.15], [4.04, 2.33, 10.96], [6.06, 1.16, 11.8], [-0.03, 7.01, 12.62], [4.04, 2.34, 13.42], [6.06, 1.16, 14.3], [0.02, 7.0, 15.05], [3.98, 2.31, 15.83], [6.06, 1.16, 16.92], [3.73, 0.46, 17.37], [4.04, 4.66, 6.92], [2.02, 3.5, 7.73], [2.02, 5.83, 8.42], [4.04, 4.66, 9.35], [2.02, 3.5, 10.15], [2.02, 5.83, 10.96], [4.04, 4.66, 11.8], [2.01, 3.5, 12.6], [2.01, 5.83, 13.42], [4.05, 4.66, 14.34], [2.02, 3.5, 15.01], [2.07, 5.8, 15.82], [4.36, 4.31, 16.96], [2.02, 3.51, 17.32], [3.19, 0.16, 36.36], [-2.01, 5.83, 34.16], [1.45, 0.5, 32.89], [3.19, 0.17, 31.58], [-2.01, 5.83, 30.26], [1.45, 0.5, 28.98], [3.19, 0.17, 26.74], [1.45, 0.5, 24.5], [-2.01, 5.84, 23.23], [3.18, 0.15, 21.87], [1.46, 0.49, 20.55], [-2.02, 5.83, 19.11], [0.88, 2.16, 36.36], [-0.28, 0.83, 34.16], [-0.86, 2.5, 32.89], [0.88, 2.17, 31.58], [-0.28, 0.83, 30.26], [-0.86, 2.5, 28.98], [0.88, 2.17, 26.74], [-0.86, 2.5, 24.5], [-0.28, 0.83, 23.23], [0.87, 2.17, 21.93], [-0.89, 2.51, 20.61], [-0.29, 0.89, 19.34], [4.34, 6.16, 36.36], [3.18, 4.83, 34.16], [2.61, 6.5, 32.89], [4.34, 6.16, 31.58], [3.19, 4.83, 30.26], [2.61, 6.5, 28.98], [4.34, 6.17, 26.74], [2.61, 6.5, 24.5], [3.19, 4.84, 23.23], [4.35, 6.17, 21.88], [2.63, 6.52, 20.61], [3.16, 4.82, 19.37], [-1.43, 4.16, 36.36], [5.49, 2.83, 34.16], [4.92, 4.5, 32.89], [-1.43, 4.17, 31.58], [5.49, 2.83, 30.26], [4.92, 4.5, 28.98], [-1.43, 4.17, 26.74], [4.92, 4.5, 24.5], [5.5, 2.84, 23.24], [-1.45, 4.18, 21.87], [4.92, 4.52, 20.56], [5.44, 2.8, 19.34], [6.08, 1.16, 36.36], [0.87, 6.83, 34.16], [4.34, 1.5, 32.89], [6.07, 1.17, 31.58], [0.88, 6.83, 30.26], [4.34, 1.5, 28.98], [6.07, 1.17, 26.74], [4.34, 1.5, 24.5], [0.87, 6.83, 23.23], [6.07, 1.17, 21.93], [4.34, 1.46, 20.61], [0.93, 6.81, 19.34], [1.46, 5.16, 36.36], [0.3, 3.83, 34.16], [-0.28, 5.5, 32.89], [1.45, 5.17, 31.58], [0.3, 3.83, 30.26], [-0.28, 5.5, 28.98], [1.45, 5.17, 26.74], [-0.28, 5.5, 24.5], [0.29, 3.84, 23.23], [1.45, 5.16, 21.93], [-0.3, 5.5, 20.56], [0.31, 3.82, 19.37], [3.77, 3.16, 36.36], [2.61, 1.83, 34.16], [2.03, 3.5, 32.89], [3.76, 3.17, 31.58], [2.61, 1.83, 30.26], [2.03, 3.5, 28.98], [3.76, 3.17, 26.74], [2.03, 3.5, 24.5], [2.61, 1.83, 23.23], [3.76, 3.17, 21.92], [2.02, 3.5, 20.64], [2.61, 1.86, 19.37]], "largest_force_eV_per_A": 0.049}, "run_times": ["structure search with the learned potential PET-MAD and D3 (140 atoms): 274 s on 16 vCPUs (AMD EPYC).", "r²SCAN+rVV10 relaxation of a slab in our DFT code, 7 runs (56 to 140 atoms): 34 to 394 s each on 16 vCPUs (Intel Xeon).", "r²SCAN+rVV10 single point of a slab in our DFT code, 3 runs (140 atoms): 199 to 420 s each on 60 vCPUs (AMD EPYC, Intel Xeon).", "r²SCAN+rVV10 single point of a slab in our DFT code, 4 runs (56 to 84 atoms): 59 to 166 s each on 16 vCPUs (Intel Xeon)."]}